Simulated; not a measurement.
{"formula": "Li2GeSiSe4", "space_group": "Pmn2_1", "property": "spin–orbit splittings at the band edges", "method": {"name": "r²SCAN with spin–orbit coupling", "program": "dft", "known_error": "In our tests on 11 semiconductors with no atom heavier than tellurium, r²SCAN's split-off energies were typically 5% under the measured ones (in Carrier and Wei, arXiv:cond-mat/0403409), while its gaps are usually too narrow, and its spin splittings have had only one test against measurement (Sakano et al., arXiv:1205.3005)."}, "notes": ["The bands, and so the gap, were made self-consistent with spin–orbit coupling, with no atom moved.", "Coordinates of k are in the reciprocal axes of the conventional cell.", "The remaining notes are on the crystal's structure and ground state.", "The gap in r²SCAN is typically 20 to 30% too narrow, by our tests."], "structure": {"cell": {"a": 9.238, "b": 6.711, "c": 6.146}, "sites": [["Li", "4b", 0.2482, 0.1851, 0], ["Ge", "2a", 0, 0.707, 0.01], ["Si", "2a", 0, 0.3413, 0.4832], ["Se", "2a", 0, 0.343, 0.1063], ["Se", "2a", 0, 0.6684, 0.5948], ["Se", "4b", 0.2079, 0.1912, 0.5854]], "relaxed_in": "r²SCAN", "starting_structure": "a calculated one from the Alexandria database"}, "values": {"r²SCAN_gap_without_the_coupling_eV": 1.59, "r²SCAN_gap_with_the_coupling_eV": 1.58, "valence_top_at": "zone-boundary point k = (0.5, 0.5, 0.5)", "conduction_bottom_at": "zone-boundary point k = (0, 0.5, 0)", "valence_spin_splitting_meV": 0, "valence_spin_splitting_coefficient_α_eV_Å": 0.05, "conduction_spin_splitting_meV": 0, "conduction_spin_splitting_coefficient_α_eV_Å": 0.1}, "ground_state": {"method": "r²SCAN", "program": "dft", "energy_above_hull_meV_per_atom": 33, "magnetic_order": "none"}, "notes_on_the_results": {"notes": ["Without the coupling, neither edge is a threefold level that lies clear of the other bands, so no split-off energy is given.", "Spins at the valence edge: the band's two branches lie within 1 meV of each other. Near the zone-boundary point k = (0.5, 0.5, 0.5) they part by 2αk, with a linear coefficient α of 0.05 eV Å along [0 0 1] and next to nothing across it. The two branches carry next to no spin.", "Spins at the conduction edge: the band's two branches lie within 1 meV of each other. Near the zone-boundary point k = (0, 0.5, 0) they part by 2αk, with a linear coefficient α of 0.10 eV Å along [0 1 0], under 0.05 along [1 0 0], and next to nothing at right angles to both. The spins mix Rashba's pattern with Dresselhaus's. Their component along any one axis makes up at most 88% of their squared length, with each direction of k weighted by its splitting squared. Rashba's pattern makes up 82% of the spins' squared length, with the same weights."]}, "run_times": {"this_property": ["r²SCAN+SOC single point with band energies (16 atoms, 24 k-points, with a search for the band edges over many further k-points): 2.4 min on 16 vCPUs (Intel Xeon)."]}}